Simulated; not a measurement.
{"formula": "TiWMn2", "space_group": "P4/mmm", "property": "optical response and colour of a metal", "method": {"name": "r²SCAN", "program": "dft", "known_error": "In our tests on 21 metals, its reflectance near 633 nm missed the measured one by 4 percentage points in the median, but by 19 to 28 in copper, TiN and AuAl₂, and in an earlier test by 38 in VN."}, "notes": ["The spectrum is that of independent particles, without local fields or spin–orbit coupling. The free electrons' damping isn't calculated, but taken as 0.1 eV. The transitions between bands are smeared by 0.1 eV, and their lifetimes, which would smooth peaks and dips, are left out.", "A reflectance is a flat surface's at normal incidence, and the colour is that of its mirror reflection in daylight. They and ε are means over polarisations. The film is free-standing and has that mean ε, and the sunlight is AM1.5G. The sphere is far smaller than the wavelength, and a value for a range is a mean over photon energy.", "The lowest plasmon is taken as the first energy at which ε₁ rises through zero with an ε₂ under 2, or under 5 if that zero is sharp. The strongest peak of energy loss can lie far higher. Over 8 eV ε₁ often grazes zero, so the plasmon can be many eV wide, and another zero could have counted. Its energy hasn't been tested against measurement."], "caution": "The crystal's structure or ground state is in some doubt; see the notes after the results.", "structure": {"cell": {"a": 4.196, "c": 2.962}, "sites": [["Ti", "1a", 0, 0, 0], ["W", "1c", 0.5, 0.5, 0], ["Mn", "2e", 0, 0.5, 0.5]], "relaxed_in": "r²SCAN", "starting_structure": "a calculated one from the Open Quantum Materials Database"}, "values": {"unscreened_plasma_energy_of_free_electrons_eV": 4.59, "polarisation_of_plasmon_and_onset": "none, as they are those of the mean ε", "lowest_plasmon_eV": 11.25, "interband_onset_eV": null, "reflectance_percent": {"450 nm": 63, "550 nm": 64, "633 nm": 62, "650 nm": 62}, "permittivity_at_633_nm": {"ε1": 20, "ε2": 45}, "interband_ε2": {"0.5 eV": 6.0, "0.75 eV": 7.5, "1 eV": 15, "1.25 eV": 25, "1.5 eV": 37, "2 eV": 46, "3 eV": 29, "5 eV": 16}, "colour_CIELAB": {"L*": 84, "a*": -2, "b*": 1, "C*": 2}, "sunlight_absorbed_by_an_opaque_piece_percent": 40, "daylight_through_a_10_nm_film_percent": 8, "width_of_hyperbolic_range_eV": 0.0, "absorption_of_a_small_sphere_in_water_um2_per_um3": {"400 to 700 nm": 6.7, "700 to 1350 nm": 1.9}, "mean_interband_ε2_from_800_to_2500_nm": 18}, "ground_state": {"method": "r²SCAN", "program": "dft", "energy_above_hull_meV_per_atom": 44, "magnetic_order": "none"}, "notes_on_the_results": {"notes": ["The free electrons' plasma energy is 4.59 eV (4.6 across c and 4.7 along c). The mean ε₁ first rises through zero at 0.69 eV, but with an ε₂ of 13 that is too damped to count as a plasmon. The lowest zero that is sharp, or has little loss, is the plasmon at 11.25 eV.", "Up to 8 eV, the mean ε₂ of the transitions between bands has a local peak of 47 at 2.2 eV. It is already over 1 at 0.3 eV, the lowest energy that is looked at, so no onset is given. A clear window, in which it stays under 1 just above the plasmon, is looked for only where the plasmon lies under 5 eV.", "Between 0.5 and 5 eV, a small sphere of it in water absorbs with its most prominent peak at 0.67 eV, where its cross-section for each volume is 5.4 μm² per μm³ and ε is −2.1 + 12i for the polarisation that absorbs most. By 5 eV that cross-section has risen further, to 28. The sphere's plasmon needs ε₁ near −3.5 and a small ε₂.", "From 3.90 eV to 4.05 eV, ε₁ is negative for one polarisation and positive for another. But to count as hyperbolic it has to be larger in size than ε₂ in both, and no such range is 0.05 eV wide. Within that stretch it comes nearest at 4.00 eV, where ε is −4.1 + 21i across c and 0.58 + 22i along c.", "The remaining notes are on the crystal's structure and ground state.", "Another structure of this formula, one from the Materials Project in space group Fm-3m, lies 18 meV per atom below the crystal."]}, "run_times": {"this_property": ["r²SCAN single point with independent-particle optics (4 atoms, 1,152 k-points, 576-point k-mesh for the optics, 68 bands, k·p interpolation between the k-points): 47 s on 4 vCPUs (AMD EPYC)."]}}